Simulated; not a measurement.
{"formula": "La8RuIr2Pt", "space_group": "P2/m", "property": "electric field gradients and quadrupole couplings", "method": {"name": "r²SCAN", "program": "dft", "known_error": "These runs use's own PAW data, which differ from the ground state's."}, "notes": ["The gradients are for atoms at rest. Vzz is the tensor's principal value of largest size. A coupling is the size of eQVzz/h, for the isotope's tabulated quadrupole moment Q (Stone, IAEA, INDC(NDS)-0833, 2021). A site's number counts its element's sites in the structure's order.", "Spin–orbit coupling is left out, which can move the gradients at and beside Ir and Pt. In our tests it moved some heavy elements' by next to nothing, and Bi's in Bi₂Se₃ by over half.", "We haven't compared a gradient at Pt with measurement, so the known error doesn't cover it."], "caution": "Some of these results are doubtful; see the notes after them.", "structure": {"cell": {"a": 6.812, "b": 8.64, "c": 6.865, "beta": 90.49}, "sites": [["La", "2m", 0.2823, 0, 0.6728], ["La", "2n", 0.2894, 0.5, 0.6663], ["La", "4o", 0.2165, 0.2406, 0.1713], ["Ru", "1a", 0, 0, 0], ["Ir", "2l", 0.5, 0.2496, 0.5], ["Pt", "1b", 0, 0.5, 0]], "relaxed_in": "r²SCAN", "starting_structure": "a calculated one from the Alexandria database"}, "values": {"sites": {"La1": {"Vzz_1e21_V_per_m2": 5.73, "asymmetry": 0.04, "isotope": "139La", "quadrupole_coupling_size_MHz": 28.5, "highest_NQR_line_MHz": 6.11}, "La2": {"Vzz_1e21_V_per_m2": 7.6, "asymmetry": 0.58, "isotope": "139La", "quadrupole_coupling_size_MHz": 37.8, "highest_NQR_line_MHz": 7.82}, "La3": {"Vzz_1e21_V_per_m2": 5.38, "asymmetry": 0.81, "isotope": "139La", "quadrupole_coupling_size_MHz": 26.8, "highest_NQR_line_MHz": 5.34}, "Ru": {"Vzz_1e21_V_per_m2": -6.74, "asymmetry": 0.4, "isotope": "101Ru", "quadrupole_coupling_size_MHz": 74.9, "highest_NQR_line_MHz": 21.8}, "Ir": {"Vzz_1e21_V_per_m2": -15.3, "asymmetry": 0.85, "Vzz_axis": "towards a neighbouring La", "isotope": "191Ir", "quadrupole_coupling_size_MHz": 302, "highest_NQR_line_MHz": 168}, "Pt": {"Vzz_1e21_V_per_m2": 18.5, "asymmetry": 0.9}}}, "ground_state": {"method": "r²SCAN", "program": "dft", "energy_above_hull_meV_per_atom": 27, "magnetic_order": "none"}, "notes_on_the_results": {"notes": ["By Löwdin's projections in the DFT code, Ir's d orbitals hold 8.10 electrons, and dxy + dx²−y² − (dxz + dyz)/2 − dz² is +0.02, with z along the axis of Vzz. These counts move charge from anions to cations, so they compare only between sites with like neighbours, and to about 0.03 electron. A positive imbalance makes Vzz more positive, but uneven p orbitals, which aren't counted, often outweigh it.", "The gradient at Pt is what is left of large parts that cancel.", "The gradient at Ir is less sure than the known error says.", "At La1, La2, La3, Ru and Pt, a coarser mesh of k-points may change the gradient by up to a quarter, or by 0.04 × 10²¹ V/m² where it is small.", "Where the asymmetry is near 1, Vzz's sign and axis say little."]}, "run_times": {"this_property": ["r²SCAN single point with electric field gradients (12 atoms, 480 k-points): 3.9 min on 4 vCPUs (Intel Xeon).", "r²SCAN single point with electric field gradients on a coarser k-mesh as a check (12 atoms, 200 k-points): 70 s on 4 vCPUs (Intel Xeon).", "r²SCAN single point (12 atoms, 200 k-points): 28 s on 16 vCPUs (AMD EPYC).", "Together these used 28 vCPU-minutes."]}}